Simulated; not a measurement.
{"property": "adsorption energy", "adsorbate": "In(NMe2)3", "adsorbate_name": "tris(dimethylamido)indium", "adsorbate_formula": "C6H18InN3", "surface": "bare wurtzite ZnO(10-10)", "series": ["Adsorption of compounds of In on bare wurtzite ZnO(10-10), changing the ligands", "Adsorption of In(NMe2)3 on bare oxides, changing the oxide"], "definition": "The energy of the slab with one adsorbate, less those of the relaxed clean slab and the free adsorbate, so that a negative one means binding. It has no zero-point, thermal or spin–orbit term.", "method": "Plane-wave PAW DFT, with a dipole correction and Gaussian smearing of 0.01 eV, extrapolated to none. r²SCAN+rVV10 relaxed the slabs at a cutoff of 570 eV with the Γ point. rev-vdW-DF2, RPBE-D3, HSE06-D3 and ωB97M-V are self-consistent single points on those structures, at 510 eV (570 for ωB97M-V). D3 is the dftd3 library's, with zero damping for RPBE and Becke–Johnson damping for HSE06. The free adsorbate is in a box, at Γ, relaxed from a conformer that the learned potential OrbMol chose. The DFT code's cutoffs are the middle of a smooth edge, and its single points have its search for lower electronic states. The slab's runs have no spin, and that with the adsorbate was tested for a magnetic state.", "slab": "The slab was cut from the bulk crystal, with 4 bilayers, of which the lowest 2 are held. Its back is bare and relaxed. Its pattern was then repeated in a wider cell. Its cell has 88 Zn and 88 O, and one adsorbate on one side, which is 0.54 per nm².", "search": "The learned potential PET-MAD with D3 and another learned potential proposed poses from 240 starts and 48 further moves. DFT took a few steps in 10 trials, and went on to relax 2. The search was for the whole molecule, and didn't look for its reactions, whose products may lie much lower. Starts were put in contact, so a barrier may lie between the gas and a structure here.", "known_errors": "Against 25 measured energies of small molecules on bare MgO, TiO₂ and ZnO, r²SCAN+rVV10 passed our check. It missed them by 0.12 eV on average (20% of their mean), always binding too strongly, and changes between like cases by 0.08 eV (23%). The other methods' errors in the energies were 9% in rev-vdW-DF2, 17% in RPBE-D3, 24% in HSE06-D3 and 19% in ωB97M-V. None of those adsorbates had In, so this case counts as unchecked. In 76 adsorptions of molecules on silicon and, less often, its oxide and nitride, mostly weak ones, the mean differences from our values corrected to CCSD(T) were 8% (0.05 eV) for r²SCAN+rVV10, 10% for rev-vdW-DF2, 12% for ωB97M-V, 15% for RPBE-D3 and 17% for HSE06-D3. In 70 random cases, two searches that were at least as thorough as this one differed by over 0.05 eV in five (by up to 1.2 eV, or about 50%), and in a sixth only one of them found a minimum with the molecule whole. So a lower structure is missed in a few per cent or more. In 25 cases, 1.3 to 2 times the area moved the energy by 0.02 eV on average (1%), and 0.19 at most. In 27 cases on nine crystalline faces, a slab half as thick again moved it by 0.01 eV on average (1%) and 0.08 at most, but on rutile TiO₂(110) the thickness moved it by up to 0.3 eV (12%).", "notes": ["The energies count from a single molecule, but its vapour can be largely dimers or larger clusters, from which it would bind less strongly."], "adsorption_energy_eV": {"r²SCAN+rVV10": -4.5, "rev-vdW-DF2": -3.86, "RPBE-D3": -4.23, "HSE06-D3": -4.28, "ωB97M-V": -4.44}, "agreement": "The 5 functionals agree on the sign. They span 0.64 eV, or 14% of r²SCAN+rVV10's value.", "log10_of_the_desorption_rate_per_s": {"about": "Only an estimate, which takes the binding energy for the barrier. Its prefactor of 1e16 per second is assumed, and could be off by two or three powers of ten. Each 0.1 eV of error in the energy is about another, and r²SCAN+rVV10 mostly binds too strongly, so the true rate is probably higher, and may lie outside the range. A reaction may come first.", "150 °C": {"r²SCAN+rVV10": -38, "range_over_the_functionals": [-38, -30]}, "300 °C": {"r²SCAN+rVV10": -24, "range_over_the_functionals": [-24, -18]}}, "in_r²SCAN+rVV10": {"geometry": {"about": "A bond here is a distance within 0.4 Å of the sum of two covalent radii, or 0.3 Å with H.", "binding": "Its In is bonded to 2 O of the surface; 3 of its N are each bonded to 1 Zn of the surface.", "bonds_to_the_surface": {"adsorbate In (which had bonds to 3 N) to surface O (which had bonds to 3 Zn)": {"ang": [2.19, 2.38], "bond_index_ICOBI": [0.45, 0.33]}, "adsorbate N (which had bonds to 2 C and 1 In) to surface Zn (which had bonds to 3 O)": {"ang": [2.05, 2.07, 2.11], "bond_index_ICOBI": [0.25, 0.26, 0.26]}}, "height_of_its_lowest_In_over_the_outermost_O_ang": 1.51, "its_most_changed_bonds_free_and_adsorbed_ang": {"In–N": [[2.035, 2.26], [2.036, 2.251], [2.036, 2.245]], "C–N": [[1.446, 1.477], [1.445, 1.476], [1.446, 1.474], [1.446, 1.473]]}, "largest_move_in_the_slab_but_for_H_ang": {"Zn": 0.52}, "shortest_distance_to_its_periodic_images_ang": 7.02}, "parts_of_the_energy_eV": {"straining_the_slab": 1.75, "straining_the_adsorbate": 1.88, "joining_the_two_in_those_shapes": -8.13}, "rVV10's_term_within_the_whole_eV": -0.91, "bader_charges_e": {"net_on_the_adsorbate's_atoms": 0.23, "at_its_closest_bonds_before_and_after": {"adsorbate N (which had bonds to 2 C and 1 In)": [-1.21, -1.17], "surface Zn (which had bonds to 3 O)": [1.24, 1.25], "adsorbate In (which had bonds to 3 N)": [1.54, 1.7], "surface O (which had bonds to 3 Zn)": [-1.24, -1.29]}}, "dipole_of_the_free_adsorbate_debye": 0.94, "shift_of_the_vacuum_level_on_adsorption_eV": -0.93, "other_relaxed_structures": [{"binding": "2 of its N are each bonded to 1 Zn of the surface; its In is bonded to 2 O and 1 Zn of the surface.", "closest_bonds": ["adsorbate N (which had bonds to 2 C and 1 In) to surface Zn (which had bonds to 3 O), 2.03 Å", "adsorbate N (which had bonds to 2 C and 1 In) to surface Zn (which had bonds to 3 O), 2.03 Å"], "energy_from_the_same_zero_eV": -4.21}], "structure": {"about": "In Å, from the slab's nearest atom, with z along the outward normal.", "cell_ang": [[14.2, 0.0, 0.0], [-4.99, 12.984, 0.0], [0.0, 0.0, 33.0]], "adsorbate": ["In 2.77 0.59 1.43", "C 0.17 2.11 2.08", "N 0.56 0.72 1.84", "C -0.19 -0.09 2.82", "H -0.91 2.26 1.89", "H 0.34 2.40 3.13", "H 0.70 2.81 1.44", "H -0.21 -1.14 2.54", "H -1.23 0.25 2.83", "H 0.21 0.02 3.84", "C 2.15 -2.28 2.87", "N 2.99 -1.60 1.86", "C 4.38 -1.90 2.24", "H 2.52 -3.30 3.01", "H 2.17 -1.78 3.84", "H 1.12 -2.38 2.52", "H 4.60 -2.97 2.14", "H 4.57 -1.63 3.29", "H 5.09 -1.36 1.61", "C 5.41 2.13 2.34", "N 4.03 2.40 1.93", "C 3.43 3.32 2.91", "H 6.04 3.02 2.24", "H 5.46 1.79 3.39", "H 5.85 1.33 1.74", "H 3.38 2.88 3.91", "H 4.02 4.24 2.98", "H 2.42 3.60 2.60"], "nearest_atoms_of_the_slab": ["Zn 0.00 0.00 0.00", "Zn 2.30 -2.38 0.07", "Zn 3.79 3.26 0.01", "O 2.34 1.95 -0.23", "Zn 5.90 1.05 -0.50", "O 4.43 -0.07 -0.13", "O 0.26 4.50 -0.09", "Zn 0.82 2.90 -0.99", "Zn 5.22 -1.76 -0.90", "O 6.78 -2.50 -0.07", "Zn -2.30 2.18 -0.42", "Zn 2.97 0.48 -1.37", "O -1.34 -1.34 -0.06", "O 0.91 -3.67 -0.02", "O 1.59 -0.80 -0.96", "O -0.61 1.58 -1.05", "O 5.38 2.78 -1.05", "Zn 4.33 -4.86 -0.43", "O 3.83 -3.12 -1.00", "O 8.39 3.34 -0.06", "Zn 6.83 4.11 -0.88", "O 7.60 0.40 -1.03", "O 6.22 5.71 -0.02", "Zn 1.59 5.74 -0.42", "O -3.62 0.95 -0.06", "Zn 8.16 -1.33 -0.44", "Zn -0.64 -2.92 -0.84", "O 3.27 4.96 -0.88"]}}, "orbital_levels_from_the_vacuum_eV": {"about": "A thin slab's edges differ from a thick crystal's, and may be those of either face. An empty level within 1.2 eV of the vacuum is left out.", "r²SCAN+rVV10": {"clean_slab_over_the_whole_zone": {"highest_filled": -5.9, "lowest_empty": -4.64}, "free_adsorbate": {"highest_filled": -4.65, "lowest_empty": -1.72}, "with_the_adsorbate_on_the_mesh": {"highest_filled": -4.99, "lowest_empty": -3.7, "shares_of_those_on_the_adsorbate": [0.0, 0.03]}}, "HSE06": {"clean_slab_over_the_whole_zone": {"highest_filled": -6.7, "lowest_empty": -4.16}, "free_adsorbate": {"highest_filled": -5.3, "lowest_empty": -1.51}, "with_the_adsorbate_on_the_mesh": {"highest_filled": -5.82, "lowest_empty": -3.25, "shares_of_those_on_the_adsorbate": [0.0, 0.02]}}}, "runs_below": "They are those on the slab with its adsorbate, and any that ran out of memory. The references' had like inputs, and are left out with their warnings. The first steps were stopped after six on purpose, which the DFT code can call a failure.", "run_times": ["run in the DFT code that needed more memory: 40 s on 8 vCPUs (AMD EPYC).", "relaxations with a learned potential, and not DFT (204 atoms): 57 s on one shared H100.", "search for poses with the learned potential PET-MAD-S 1.6.0 and D3 (204 atoms): 2,754 s on 16 vCPUs (Intel Xeon).", "r²SCAN+rVV10 first steps from several poses in the DFT code, 3 runs (204 atoms): 609 to 1,190 s each on 8 vCPUs (AMD EPYC).", "r²SCAN+rVV10 relaxation, 2 runs (204 atoms): 129 to 213 s each on 8 vCPUs (Intel Xeon).", "r²SCAN+rVV10 single point, 2 runs (204 atoms): 312 to 977 s each on 16 vCPUs (Intel Xeon).", "rev-vdW-DF2 and RPBE single points (204 atoms): 548 s on 8 vCPUs (Intel Xeon).", "HSE06 single point (204 atoms): 1,530 s on 16 vCPUs (Intel Xeon).", "ωB97M-V single point (204 atoms): 1,393 s on 16 vCPUs (AMD EPYC)."]}